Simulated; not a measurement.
{"material": "Pm-3m BaNbO₃(100) on P6₃/mmc Ti₂AlC(0001)", "family": "joints between two conductors", "design": {"substrate": "Ti2AlC", "film": "BaNbO3", "fit": 1}, "method": "One abrupt interface between two stoichiometric slabs in vacuum, at 0 K, with the film strained to the substrate. Indices are on the axes of each space group's standard setting. Each crystal was relaxed beforehand in r²SCAN+rVV10 in VASP. The learned potential PET-MAD ranked its faces and endings, and with D3 chose the arrangement, and but for magnetic metals and some other magnets set the film's thinning and inner displacements and each slab's far face, which DFT holds as they are. r²SCAN+rVV10 in our DFT code (PAW, 480 eV, dipole correction) relaxed up to 6 Å on each side of the interface, and the same atoms of each slab alone, for up to three pairs of endings. The values are those of the pair with the highest work of separation less the cost of its two cuts, which is the potential's less what the bare slabs gain in DFT.", "check_against_measurements": {"summary": "The works were compared with published values for 30 pairs. The 6 pairs of solid elements, whose values rest on estimated surface energies, were 0.27 J/m² off (root mean square), but the 24 of a metal on a carbide, nitride or boride, mostly measured as liquid drops and then raised by 28% (the median by which the solid metals' calculated surface energies exceed their liquids' measured surface tensions), were 1.3 J/m² too high on average, and their differences hardly beat predicting none (1.15 against 1.26 J/m²). The work functions of 41 faces, nearly all of elements, were 0.31 eV off, and 0.11 eV too low on average. Works between other compounds, and the distance, are unchecked. About a fifth of the library was added after this comparison: most of its magnets, ordered alloys and semimetals, every crystal of over 24 atoms, and those with Pr, Nd or a noble gas.", "properties": {"work of separation": {"bar": "missed, with an error in a change of 1.18 J/m², against a bar of 0.45 and 1.44 for predicting no change", "least_change_taken_as_resolved": "1.45 J/m²"}, "contact potential": {"bar": "missed, with an error in a change of 0.41 eV, against a bar of 0.30 and 0.82 for predicting no change", "least_change_taken_as_resolved": "0.45 eV"}}}, "warnings": ["BaNbO₃ is taken to have no magnetic order, and so has no spin here, whether or not r²SCAN would give it a moment.", "Nothing tests how far the two crystals would react in time, or whether this interface could be grown. Other faces, endings or oxygen contents can give very different values."], "substrate": {"formula": "Ti2AlC", "space_group": "P6_3/mmc", "lattice_lengths_A": [3.052, 3.052, 13.682], "face": "(0001)", "cells_in_the_ending": 1, "outer_planes_before_relaxing": "Ti, C at 1.1 Å, Ti at 2.3 Å", "on_the_relaxed_bare_face": "each element's outermost atom lies at a depth of 0.0 Å for Ti, 1.1 Å for C and 4.6 Å for Al", "bare_work_function_eV": 4.82}, "film": {"formula": "BaNbO3", "space_group": "Pm-3m", "lattice_lengths_A": [4.087, 4.087, 4.087], "face": "(100)", "cells_in_the_ending": 1, "outer_planes_before_relaxing": "NbO₂, BaO at 2.0 Å", "on_the_relaxed_bare_face": "each element's outermost atom lies at a depth of 0.0 Å for O, 0.1 Å for Nb and 1.9 Å for Ba", "note": "The lattice lengths are the unstrained crystal's, and the bare levels the strained film's.", "bare_work_function_eV": 2.52}, "fit": "7 cells of BaNbO₃(100) on 15 of Ti₂AlC(0001), with [012] along [1-210], in 121.0 Å² and 225 atoms; the film is strained by +3.7% and −0.2% in the plane and −0.8% along its normal", "values": {"work_of_separation_J_per_m2": 2.73, "shortest_distance_across_A": 2.08, "contact_potential_eV": -2.3}, "standard_errors": {}, "definitions": {"work_of_separation_J_per_m2": "The energy to part the interface into two relaxed slabs, with the film still strained.", "shortest_distance_across_A": "The shortest distance between an atom of the substrate and one of the film.", "contact_potential_eV": "The film's work function less the substrate's, on the bare faces that join."}, "search": ["the learned potential PET-MAD, with D3's dispersion, relaxed 32 placings of 4 pairs of endings, and has a work of separation of 3.25 J/m² for this one", "Ti₂AlC ends, before relaxing and in one cell of its face, in Ti, C at 1.1 Å, Ti at 2.3 Å", "BaNbO₃ ends, before relaxing and in one cell of its face, in NbO₂, BaO at 2.0 Å"], "other_endings": [], "bonding": "shortest distance across 2.08 Å (O–Ti, the film's atom first); contacts within 1.17 times their covalent radii and 0.7 Å of both atoms' shortest: O–Ti 18.2 per nm² at 2.08–2.56 Å, Nb–Ti 9.1 per nm² at 2.44–2.84 Å", "structure": {"cell_A": [[-4.578, -7.929, 0.0], [10.682, -7.929, 0.0], [0.0, 0.0, 38.4]], "symbols": "Al Ti C Ti Al Ti C Ti Al Ti C Ti Al Ti C Ti Al Ti C Ti Al Ti C Ti Al Ti C Ti Al Ti C Ti Al Ti C Ti Al Ti C Ti Al Ti C Ti Al Ti C Ti Al Ti C Ti Al Ti C Ti Al Ti C Ti Al Ti C Ti Al Ti C Ti Al Ti C Ti Al Ti C Ti Al Ti C Ti Al Ti C Ti Al Ti C Ti Al Ti C Ti Al Ti C Ti Al Ti C Ti Al Ti C Ti Al Ti C Ti Al Ti C Ti Al Ti C Ti Al Ti C Ti Ba O Nb O O Ba O Nb O O Ba O Nb O O Ba O Nb O O Ba O Nb O O Ba O Nb O O Ba O Nb O O Ba O Nb O O Ba O Nb O O Ba O Nb O O Ba O Nb O O Ba O Nb O O Ba O Nb O O Ba O Nb O O Ba O Nb O O Ba O Nb O O Ba O Nb O O Ba O Nb O O Ba O Nb O O Ba O Nb O O Ba O Nb O O", "substrate_atoms": 120, "positions_from_the_learned_potential_A": [[0.01, -8.81, 7.38], [1.53, -9.69, 9.61], [0.0, -10.57, 10.78], [0.0, -8.81, 11.92], [1.53, -9.69, 14.17], [0.01, -8.78, 16.48], [0.05, -10.54, 17.6], [1.64, -9.59, 18.79], [-1.52, -6.17, 7.38], [0.0, -7.05, 9.61], [-1.52, -7.93, 10.78], [-1.52, -6.17, 11.92], [-0.0, -7.05, 14.17], [-1.49, -6.17, 16.4], [-1.52, -7.88, 17.59], [-0.01, -6.91, 18.74], [7.64, -11.46, 7.38], [-1.52, -4.41, 9.61], [-3.05, -5.29, 10.78], [7.63, -11.45, 11.92], [-1.53, -4.41, 14.17], [7.65, -11.48, 16.38], [-3.0, -5.3, 17.44], [-1.49, -4.4, 18.78], [4.58, -11.46, 7.38], [6.11, -12.33, 9.61], [4.58, -13.22, 10.78], [4.58, -11.45, 11.92], [6.1, -12.33, 14.17], [4.55, -11.51, 16.43], [4.52, -13.31, 17.59], [6.15, -12.52, 18.6], [3.06, -8.81, 7.38], [4.58, -9.69, 9.61], [3.05, -10.57, 10.78], [3.05, -8.81, 11.92], [4.58, -9.69, 14.17], [3.05, -8.81, 16.45], [3.08, -10.59, 17.64], [4.65, -9.78, 18.72], [1.53, -6.17, 7.38], [3.05, -7.05, 9.61], [1.53, -7.93, 10.78], [1.53, -6.17, 11.92], [3.05, -7.05, 14.17], [1.53, -6.12, 16.42], [1.51, -7.87, 17.6], [2.98, -6.94, 18.71], [0.01, -3.53, 7.38], [1.53, -4.41, 9.61], [0.0, -5.29, 10.78], [0.0, -3.52, 11.92], [1.53, -4.41, 14.17], [0.01, -3.5, 16.39], [-0.0, -5.22, 17.55], [1.57, -4.23, 18.64], [9.16, -8.81, 7.38], [0.0, -1.76, 9.61], [-1.52, -2.64, 10.78], [9.16, -8.81, 11.92], [-0.0, -1.76, 14.17], [9.12, -8.84, 16.43], [-1.52, -2.69, 17.56], [0.02, -1.78, 18.68], [6.11, -8.81, 7.38], [7.63, -9.69, 9.61], [6.11, -10.57, 10.78], [6.1, -8.81, 11.92], [7.63, -9.69, 14.17], [6.08, -8.86, 16.44], [6.12, -10.68, 17.51], [7.63, -9.85, 18.73], [4.58, -6.17, 7.38], [6.11, -7.05, 9.61], [4.58, -7.93, 10.78], [4.58, -6.17, 11.92], [6.1, -7.05, 14.17], [4.58, -6.17, 16.45], [4.54, -7.96, 17.56], [5.99, -7.12, 18.77], [3.06, -3.53, 7.38], [4.58, -4.41, 9.61], [3.05, -5.29, 10.78], [3.05, -3.52, 11.92], [4.58, -4.41, 14.17], [3.11, -3.47, 16.41], [3.07, -5.22, 17.52], [4.59, -4.35, 18.74], [-3.05, -8.81, 7.38], [-1.52, -9.69, 9.61], [1.53, -2.64, 10.78], [-3.05, -8.81, 11.92], [-1.53, -9.69, 14.17], [-3.03, -8.77, 16.43], [1.6, -2.55, 17.5], [-1.43, -9.66, 18.82], [6.11, -14.1, 7.38], [-3.05, -7.05, 9.61], [-4.58, -7.93, 10.78], [6.1, -14.1, 11.92], [-3.05, -7.05, 14.17], [6.06, -14.14, 16.42], [10.63, -7.95, 17.55], [-3.12, -6.99, 18.67], [7.64, -6.17, 7.38], [9.16, -7.05, 9.61], [7.63, -7.93, 10.78], [7.63, -6.17, 11.92], [9.16, -7.05, 14.17], [7.59, -6.22, 16.45], [7.57, -8.02, 17.63], [9.01, -7.2, 18.8], [1.53, -11.46, 7.38], [3.05, -12.33, 9.61], [6.11, -5.29, 10.78], [1.53, -11.45, 11.92], [3.05, -12.33, 14.17], [1.55, -11.45, 16.48], [6.11, -5.32, 17.61], [3.06, -12.43, 18.79], [6.77, -8.89, 30.89], [6.21, -11.73, 31.02], [6.22, -11.72, 29.04], [5.02, -10.03, 29.03], [7.96, -10.59, 29.03], [6.76, -8.9, 26.96], [6.21, -11.73, 27.0], [6.23, -11.73, 24.93], [5.02, -10.03, 24.94], [7.97, -10.6, 24.93], [6.74, -8.84, 22.95], [6.27, -11.82, 22.93], [6.13, -11.45, 20.83], [4.89, -9.98, 20.88], [7.83, -10.35, 20.88], [-1.52, -4.36, 30.89], [-2.08, -7.2, 31.02], [-2.07, -7.19, 29.04], [7.41, -13.42, 29.03], [-0.33, -6.06, 29.03], [-1.53, -4.36, 26.96], [-2.07, -7.2, 27.0], [-2.09, -7.18, 24.93], [7.42, -13.41, 24.99], [-0.34, -6.06, 24.91], [-1.55, -4.37, 22.83], [-2.23, -7.11, 22.93], [-1.99, -7.39, 20.85], [7.48, -13.34, 20.24], [-0.26, -6.36, 20.88], [5.68, -14.56, 30.89], [9.7, -9.46, 31.02], [9.7, -9.46, 29.04], [8.5, -7.76, 29.03], [-3.81, -8.33, 29.03], [5.67, -14.56, 26.96], [9.7, -9.46, 27.0], [9.71, -9.47, 24.94], [8.52, -7.76, 24.93], [-3.82, -8.33, 24.97], [5.71, -14.5, 22.88], [-0.85, -1.62, 22.95], [9.56, -9.32, 20.84], [8.66, -7.56, 20.93], [-3.82, -8.41, 20.61], [0.88, -7.76, 30.89], [0.32, -10.6, 31.02], [0.33, -10.59, 29.04], [-0.87, -8.89, 29.03], [2.07, -9.46, 29.03], [0.87, -7.76, 26.96], [0.33, -10.59, 27.0], [0.32, -10.61, 24.96], [-0.89, -8.89, 24.91], [2.07, -9.47, 24.97], [0.89, -7.84, 22.94], [0.34, -10.69, 22.97], [0.28, -10.63, 20.87], [-1.03, -9.09, 20.97], [1.95, -9.43, 20.9], [1.97, -2.1, 30.89], [1.41, -4.93, 31.02], [1.42, -4.93, 29.04], [0.22, -3.23, 29.03], [3.16, -3.8, 29.03], [1.96, -2.1, 26.96], [1.42, -4.93, 27.0], [1.41, -4.92, 24.93], [0.21, -3.24, 24.99], [3.15, -3.8, 24.97], [1.9, -2.14, 22.91], [1.41, -4.81, 22.91], [1.39, -5.27, 20.82], [-0.01, -3.48, 20.13], [3.05, -3.67, 20.14], [3.28, -11.16, 30.89], [7.3, -6.07, 31.02], [7.31, -6.06, 29.04], [1.53, -12.29, 29.03], [4.47, -12.86, 29.03], [3.27, -11.16, 26.96], [7.3, -6.06, 27.0], [7.32, -6.04, 24.96], [1.53, -12.29, 25.01], [4.48, -12.86, 24.97], [3.23, -11.13, 22.87], [7.29, -5.98, 23.0], [7.33, -6.03, 20.9], [1.45, -12.32, 20.68], [4.41, -12.71, 20.7], [4.37, -5.49, 30.89], [3.81, -8.33, 31.02], [3.82, -8.33, 29.04], [2.62, -6.63, 29.03], [5.56, -7.19, 29.03], [4.36, -5.5, 26.96], [3.81, -8.33, 27.0], [3.81, -8.33, 24.95], [2.6, -6.62, 24.94], [5.56, -7.19, 24.97], [4.41, -5.53, 22.94], [3.79, -8.32, 22.98], [3.85, -8.3, 20.85], [2.8, -6.58, 20.89], [5.68, -7.25, 20.9]], "relaxed_positions_A": [[0.01, -8.81, 7.38], [1.53, -9.69, 9.61], [0.0, -10.57, 10.78], [0.0, -8.81, 11.92], [1.53, -9.69, 14.17], [0.03, -8.78, 16.5], [0.05, -10.54, 17.63], [1.68, -9.57, 18.87], [-1.52, -6.17, 7.38], [0.0, -7.05, 9.61], [-1.52, -7.93, 10.78], [-1.52, -6.17, 11.92], [0.0, -7.05, 14.17], [-1.5, -6.17, 16.41], [-1.51, -7.88, 17.59], [-0.01, -6.92, 18.79], [7.64, -11.46, 7.38], [-1.52, -4.41, 9.61], [-3.05, -5.29, 10.78], [7.63, -11.45, 11.92], [-1.53, -4.41, 14.17], [7.65, -11.47, 16.39], [-3.0, -5.3, 17.45], [-1.51, -4.41, 18.78], [4.58, -11.46, 7.38], [6.11, -12.33, 9.61], [4.58, -13.22, 10.78], [4.58, -11.45, 11.92], [6.1, -12.33, 14.17], [4.55, -11.49, 16.44], [4.52, -13.29, 17.6], [6.16, -12.48, 18.61], [3.06, -8.81, 7.38], [4.58, -9.69, 9.61], [3.05, -10.57, 10.78], [3.05, -8.81, 11.92], [4.58, -9.69, 14.17], [3.05, -8.8, 16.45], [3.07, -10.59, 17.68], [4.65, -9.74, 18.75], [1.53, -6.17, 7.38], [3.05, -7.05, 9.61], [1.53, -7.93, 10.78], [1.53, -6.17, 11.92], [3.05, -7.05, 14.17], [1.53, -6.13, 16.42], [1.53, -7.87, 17.62], [2.99, -6.95, 18.75], [0.01, -3.53, 7.38], [1.53, -4.41, 9.61], [0.0, -5.29, 10.78], [0.0, -3.52, 11.92], [1.53, -4.41, 14.17], [0.01, -3.51, 16.41], [-0.0, -5.24, 17.58], [1.61, -4.25, 18.64], [9.16, -8.81, 7.38], [0.0, -1.76, 9.61], [-1.52, -2.64, 10.78], [9.16, -8.81, 11.92], [0.0, -1.76, 14.17], [9.12, -8.84, 16.43], [-1.52, -2.68, 17.58], [0.03, -1.78, 18.7], [6.11, -8.81, 7.38], [7.63, -9.69, 9.61], [6.11, -10.57, 10.78], [6.1, -8.81, 11.92], [7.63, -9.69, 14.17], [6.09, -8.84, 16.45], [6.11, -10.64, 17.52], [7.63, -9.84, 18.79], [4.58, -6.17, 7.38], [6.11, -7.05, 9.61], [4.58, -7.93, 10.78], [4.58, -6.17, 11.92], [6.1, -7.05, 14.17], [4.59, -6.16, 16.46], [4.55, -7.95, 17.55], [5.98, -7.12, 18.82], [3.06, -3.53, 7.38], [4.58, -4.41, 9.61], [3.05, -5.29, 10.78], [3.05, -3.52, 11.92], [4.58, -4.41, 14.17], [3.11, -3.46, 16.41], [3.07, -5.23, 17.53], [4.59, -4.36, 18.74], [-3.05, -8.81, 7.38], [-1.52, -9.69, 9.61], [1.53, -2.64, 10.78], [-3.05, -8.81, 11.92], [-1.53, -9.69, 14.17], [-3.02, -8.77, 16.44], [1.59, -2.56, 17.55], [-1.45, -9.65, 18.84], [6.11, -14.1, 7.38], [-3.05, -7.05, 9.61], [-4.58, -7.93, 10.78], [6.1, -14.1, 11.92], [-3.05, -7.05, 14.17], [6.06, -14.14, 16.42], [10.63, -7.96, 17.56], [-3.13, -6.98, 18.67], [7.64, -6.17, 7.38], [9.16, -7.05, 9.61], [7.63, -7.93, 10.78], [7.63, -6.17, 11.92], [9.16, -7.05, 14.17], [7.6, -6.22, 16.46], [7.58, -8.0, 17.65], [9.03, -7.18, 18.83], [1.53, -11.46, 7.38], [3.05, -12.33, 9.61], [6.11, -5.29, 10.78], [1.53, -11.45, 11.92], [3.05, -12.33, 14.17], [1.55, -11.43, 16.5], [6.12, -5.31, 17.62], [3.07, -12.41, 18.8], [6.76, -8.88, 30.94], [6.2, -11.72, 31.06], [6.21, -11.71, 29.08], [5.01, -10.01, 29.07], [7.95, -10.58, 29.07], [6.76, -8.88, 27.0], [6.21, -11.71, 27.05], [6.23, -11.72, 24.99], [5.02, -10.02, 24.99], [7.96, -10.58, 24.99], [6.74, -8.84, 22.97], [6.3, -11.81, 22.98], [6.1, -11.47, 20.86], [4.88, -9.96, 20.91], [7.81, -10.31, 20.88], [-1.52, -4.35, 30.94], [-2.08, -7.19, 31.06], [-2.07, -7.18, 29.08], [7.41, -13.41, 29.07], [-0.33, -6.05, 29.07], [-1.53, -4.35, 27.0], [-2.07, -7.18, 27.05], [-2.09, -7.17, 24.99], [7.41, -13.4, 25.06], [-0.34, -6.05, 24.96], [-1.55, -4.35, 22.85], [-2.22, -7.08, 22.97], [-2.03, -7.38, 20.89], [7.44, -13.37, 20.29], [-0.27, -6.36, 20.89], [5.67, -14.54, 30.94], [9.69, -9.45, 31.06], [9.7, -9.45, 29.08], [8.5, -7.75, 29.07], [-3.82, -8.31, 29.07], [5.67, -14.55, 27.0], [9.7, -9.45, 27.05], [9.7, -9.46, 24.99], [8.51, -7.75, 24.98], [-3.82, -8.32, 25.01], [5.71, -14.48, 22.93], [-0.88, -1.6, 22.99], [9.58, -9.3, 20.88], [8.7, -7.52, 20.97], [-3.82, -8.41, 20.68], [0.88, -7.75, 30.94], [0.32, -10.59, 31.06], [0.33, -10.58, 29.08], [-0.87, -8.88, 29.07], [2.07, -9.45, 29.07], [0.87, -7.75, 27.0], [0.32, -10.58, 27.05], [0.31, -10.6, 25.0], [-0.89, -8.89, 24.96], [2.07, -9.45, 25.02], [0.88, -7.84, 22.97], [0.36, -10.67, 23.0], [0.24, -10.65, 20.89], [-1.07, -9.09, 21.0], [1.96, -9.46, 20.94], [1.97, -2.08, 30.94], [1.41, -4.92, 31.06], [1.42, -4.92, 29.08], [0.22, -3.22, 29.07], [3.16, -3.78, 29.07], [1.96, -2.09, 27.0], [1.41, -4.92, 27.05], [1.4, -4.92, 24.97], [0.21, -3.23, 25.05], [3.15, -3.79, 25.01], [1.88, -2.13, 22.97], [1.39, -4.8, 22.97], [1.36, -5.26, 20.85], [-0.05, -3.45, 20.23], [3.07, -3.68, 20.14], [3.27, -11.15, 30.94], [7.29, -6.05, 31.06], [7.3, -6.05, 29.08], [1.52, -12.28, 29.07], [4.47, -12.85, 29.07], [3.27, -11.15, 27.0], [7.3, -6.05, 27.05], [7.32, -6.04, 25.02], [1.52, -12.28, 25.06], [4.48, -12.85, 25.01], [3.22, -11.11, 22.92], [7.26, -5.98, 23.04], [7.35, -6.01, 20.95], [1.42, -12.35, 20.72], [4.37, -12.68, 20.8], [4.36, -5.48, 30.94], [3.81, -8.32, 31.06], [3.81, -8.31, 29.08], [2.61, -6.62, 29.07], [5.56, -7.18, 29.07], [4.36, -5.49, 27.0], [3.81, -8.32, 27.05], [3.81, -8.32, 25.01], [2.6, -6.61, 24.99], [5.56, -7.18, 25.02], [4.4, -5.52, 22.98], [3.8, -8.31, 23.03], [3.84, -8.29, 20.89], [2.77, -6.59, 20.93], [5.69, -7.23, 20.91]], "largest_force_eV_per_A": 0.077}, "run_times": ["structure search with the learned potential PET-MAD and D3 (225 atoms): 531 s on 16 vCPUs (AMD EPYC).", "r²SCAN+rVV10 relaxation of a slab in our DFT code, 2 runs (105 to 225 atoms): 435 to 4,688 s each on 16 vCPUs (AMD EPYC).", "r²SCAN+rVV10 single point of a slab in our DFT code (225 atoms): 1,074 s on 60 vCPUs (AMD EPYC).", "r²SCAN+rVV10 relaxation of a slab in our DFT code (120 atoms): 146 s on 16 vCPUs (AMD EPYC).", "r²SCAN+rVV10 single point of a slab in our DFT code (120 atoms): 159 s on 16 vCPUs (AMD EPYC).", "r²SCAN+rVV10 single point of a slab in our DFT code (105 atoms): 515 s on 16 vCPUs (AMD EPYC)."]}